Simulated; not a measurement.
{"formula": "Rb2Bi2(SeO3)3F2", "space_group": "Cm", "property": "effective masses", "method": {"name": "r²SCAN without spin–orbit coupling or phonons, as the bare bands' conductivity masses, averaged over each edge's carriers at 300 K", "program": "The DFT code and BoltzTraP2 26.3.1"}, "notes": ["A carrier's mass is the harmonic mean over directions.", "The distance to the next band is the least at one k-point, among the states within 0.1 eV of the edge.", "Spin–orbit coupling on its heavy atoms can change the masses markedly.", "Coordinates of k are in the reciprocal axes of the conventional cell.", "The remaining notes are on the crystal's structure and ground state.", "With spin–orbit coupling a gap in r²SCAN is usually too narrow, so it needn't be nearer the real one than the gap without."], "caution": "Some of these results are doubtful; see the notes after them.", "structure": {"cell": {"a": 13.189, "b": 5.971, "c": 7.719, "beta": 92.91}, "sites": [["Rb", "2a", 0, 0, 0], ["Rb", "2a", 0.4246, 0, 0.3419], ["Bi", "2a", 0.1151, 0, 0.5226], ["Bi", "2a", 0.7115, 0, 0.1821], ["Se", "2a", 0.3088, 0, 0.8973], ["Se", "2a", 0.6117, 0, 0.7498], ["Se", "2a", 0.8432, 0, 0.5623], ["O", "2a", 0.1878, 0, 0.8135], ["O", "2a", 0.5843, 0, 0.9635], ["O", "2a", 0.9415, 0, 0.4246], ["O", "4b", 0.0378, 0.2849, 0.6683], ["O", "4b", 0.2723, 0.2842, 0.4775], ["O", "4b", 0.3092, 0.2237, 0.0357], ["F", "4b", 0.0973, 0.2522, 0.2669]], "relaxed_in": "r²SCAN", "starting_structure": "a measured one from the Crystallography Open Database"}, "values": {"electron_mass_mₑ": 0.6, "electron_masses_by_direction_mₑ": {"at 14° from the normal to the bc plane": 0.45, "along b": 0.54, "at 14° from c": 1.1}, "electron_density_of_states_mass_mₑ": 0.62, "effective_density_of_conduction_states_at_300_K_per_cm3": 1.2e+19, "conduction_bottom_at": "zone-boundary point k = (1, 0, 0)", "distance_to_the_next_conduction_band_eV": 0.37, "hole_mass_mₑ": 3.4, "hole_masses_by_direction_mₑ": {"along b": 1.7, "along c": 4.3, "normal to the bc plane": 15}, "hole_density_of_states_mass_mₑ": 4.4, "effective_density_of_valence_states_at_300_K_per_cm3": 2.3e+20, "valence_top_at": "Γ", "distance_to_the_next_valence_band_eV": 0.31}, "ground_state": {"method": "r²SCAN", "program": "dft", "energy_above_hull_meV_per_atom": 0, "magnetic_order": "none"}, "notes_on_the_results": {"notes": ["The remaining notes are on the crystal's structure and ground state.", "Without spin–orbit coupling, a wide gap in r²SCAN of an oxide of Bi is typically within about 10% of the measured edge of absorption."], "on_the_method": {"known_error": "We have no test on bands as narrow as its holes', whose masses depend strongly on the functional, and whose real carriers often hop as small polarons."}}, "run_times": {"this_property": ["r²SCAN single point with band energies, 5 runs (18 atoms, 36 k-points): from 18 s (bands at 69 k-points) to 37 s (bands at 320 k-points) on 16 vCPUs (AMD EPYC), summing to 2.5 min.", "BoltzTraP2, band interpolation and Boltzmann transport (18 atoms, 4 bands, 464 irreducible k-points): 5 s on 4 vCPUs (AMD EPYC).", "Together these used 41 vCPU-minutes."]}}